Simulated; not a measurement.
{"formula": "ScZrCo", "space_group": "Cm", "property": "magnetic ground state among collinear orders", "method": {"name": "r²SCAN", "program": "dft", "known_error": "On metals of V to Ni other than oxides and halides in our tests, it told rightly whether a magnet has a net moment or is an antiferromagnet in 82 of 96, made strong magnets' net moments 14% too large on average, and gave moments to 13 of 22 that have no magnetic order. Its competing phases and elements may have used any of our builds. Put on one zero, their energies agreed within 0.13 meV per atom in nine of ten, but about one magnetic run in fifty ended in another state."}, "notes": ["The moments are spins alone, and a site's is that within a sphere whose radius is about 0.4 of its atom's shortest bond.", "A label such as Sc2 counts that element's sites, in the structure's order.", "The polarisation is averaged over about 0.1 eV, and is negative since it favours the spin of the negative moments.", "Moments that are too large can reverse the polarisation's sign, as they do in iron.", "r²SCAN puts the magnetic metals Cr, Fe and Co too low in energy beside many of their compounds, so one that has been made can seem unstable, most of all where that element is among its competing phases.", "In our tests r²SCAN made most magnetic metals' net moments too large, a few by over half. A weak moment can be several times too large, and even a large one may not be real."], "caution": "Some of these results are doubtful; see the notes after them.", "structure": {"cell": {"a": 11.411, "b": 3.252, "c": 6.195, "beta": 90.73}, "sites": [["Sc", "2a", 0, 0, 0], ["Sc", "2a", 0.3099, 0, 0.6692], ["Zr", "2a", 0.0468, 0, 0.4954], ["Zr", "2a", 0.728, 0, 0.1824], ["Co", "2a", 0.4024, 0, 0.2826], ["Co", "2a", 0.6438, 0, 0.7781]], "relaxed_in": "r²SCAN", "starting_structure": "a calculated one from the Alexandria database"}, "values": {"magnetic_order": "ferrimagnetic", "kind_of_order_is_decided_in_this_method": true, "net_moment_μB_per_formula_unit": 0.01, "magnetisation_T": 0.001, "site_moments_μB": {"Sc2": -0.03, "Zr1": 0.03, "Co1": -1.01, "Co2": 1.05}, "spin_polarisation_at_fermi_level_percent": -5, "list_of_orders": [{"order": "the ground state's order (spins opposed in none of the Co1–Co1 pairs at 3.25 Å, all of the Co1–Co2 pairs at 4.10 Å, all at 4.19 Å, all at 4.58 Å and none of the Co1–Co1 pairs at 5.93 Å)", "energy_meV_per_magnetic_atom": 0}, {"order": "spins opposed in none of the Co1–Co1 pairs at 3.25 Å, all of the Co1–Co2 pairs at 4.10 Å, none at 4.19 Å, half at 4.58 Å and none of the Co1–Co1 pairs at 5.93 Å", "energy_meV_per_magnetic_atom": 9.2}, {"order": "spins opposed in none of the Co1–Co1 pairs at 3.25 Å, all of the Co1–Co2 pairs at 4.10 Å, all at 4.19 Å, none at 4.58 Å and all of the Co1–Co1 pairs at 5.93 Å", "energy_meV_per_magnetic_atom": 15.7}, {"order": "spins opposed in all of the Co1–Co1 pairs at 3.25 Å, all of the Co1–Co2 pairs at 4.10 Å, all at 4.19 Å, half at 4.58 Å and half of the Co1–Co1 pairs at 5.93 Å (0.7 μB on Co)", "energy_meV_per_magnetic_atom": 68}]}, "ground_state": {"method": "r²SCAN", "program": "dft", "energy_above_hull_meV_per_atom": 120}, "notes_on_the_results": {"notes": ["By their coarse meshes of k-points, the list's energies can be several meV off.", "Another structure of this formula, one from our own calculations in space group Pnma, lies 65 meV per atom below the crystal.", "Spins are parallel out to 3.25 Å, and opposed in all of the Co1–Co2 pairs at 4.10 Å and in all at 4.19 Å.", "This is the lowest state found from 14 collinear starts. The list's distances and energies, per Co, are from rougher runs with fewer k-points, on the structure relaxed from parallel spins. Some spins of a parallel start turned over by themselves, so there is no relaxed parallel state to compare with. The list leaves out further states, from +22 up."]}}